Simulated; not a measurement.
{"formula": "Zr3FeRh2", "space_group": "P4/mmm", "property": "optical response and colour of a metal", "method": {"name": "r²SCAN", "program": "dft", "known_error": "In our tests on 21 metals, its reflectance near 633 nm missed the measured one by 4 percentage points in the median, but by 19 to 28 in copper, TiN and AuAl₂, and in an earlier test by 38 in VN."}, "notes": ["The spectrum is that of independent particles, without local fields or spin–orbit coupling. The free electrons' damping isn't calculated, but taken as 0.1 eV. The transitions between bands are smeared by 0.1 eV, and their lifetimes, which would smooth peaks and dips, are left out.", "A reflectance is a flat surface's at normal incidence, and the colour is that of its mirror reflection in daylight. They and ε are means over polarisations. The film is free-standing and has that mean ε, and the sunlight is AM1.5G. The sphere is far smaller than the wavelength, and a value for a range is a mean over photon energy. The dip is the lowest clear local minimum from 390 to 750 nm, and its place is only rough.", "These are the figures of the magnetic order that is given, and can change much with that order. The plasma energy and colour can be far off if the moments are false.", "The lowest plasmon is taken as the first energy at which ε₁ rises through zero with an ε₂ under 2, or under 5 if that zero is sharp. The strongest peak of energy loss can lie far higher. Over 8 eV ε₁ often grazes zero, so the plasmon can be many eV wide, and another zero could have counted. Its energy hasn't been tested against measurement.", "The remaining notes are on the crystal's structure and ground state.", "r²SCAN puts the magnetic metals Cr, Fe and Co too low in energy beside many of their compounds, so one that has been made can seem unstable, most of all where that element is among its competing phases.", "r²SCAN can give a metal moments that are too large, or that the real one lacks, and can choose the wrong order."], "values": {"unscreened_plasma_energy_of_free_electrons_eV": 5.01, "least_unscreened_plasma_energy_over_polarisations_eV": 4.09, "polarisation_of_plasmon_and_onset": "across c", "lowest_plasmon_eV": 12.04, "interband_onset_eV": null, "reflectance_percent": {"450 nm": 44, "550 nm": 49, "633 nm": 53, "650 nm": 53}, "permittivity_at_633_nm": {"ε1": -0.41, "ε2": 18}, "dip_in_reflectance": {"wavelength_nm": 420, "reflectance_percent": 43}, "interband_ε2": {"0.5 eV": 58, "0.75 eV": 43, "1 eV": 30, "1.25 eV": 25, "1.5 eV": 21, "2 eV": 17, "3 eV": 14, "5 eV": 13}, "plasmonic_quality_−ε1/ε2_at_633_nm": 0.02, "colour_CIELAB": {"L*": 76, "a*": 1, "b*": 5, "C*": 5}, "sunlight_absorbed_by_an_opaque_piece_percent": 42, "daylight_through_a_10_nm_film_percent": 27, "width_of_hyperbolic_range_eV": 0.0, "absorption_of_a_small_sphere_in_water_um2_per_um3": {"400 to 700 nm": 15, "700 to 1350 nm": 5.7}, "mean_interband_ε2_from_800_to_2500_nm": 34}, "structure": {"cell": {"a": 3.264, "c": 9.737}, "sites": [["Zr", "1a", 0, 0, 0], ["Zr", "2g", 0, 0, 0.3404], ["Fe", "1d", 0.5, 0.5, 0.5], ["Rh", "2h", 0.5, 0.5, 0.1632]], "relaxed_in": "r²SCAN", "starting_structure": "a calculated one from the Alexandria database"}, "ground_state": {"method": "r²SCAN", "program": "dft", "energy_above_hull_meV_per_atom": 54, "magnetic_order": "ferromagnetic"}, "notes_on_the_results": {"notes": ["The free electrons' plasma energy is 5.01 eV (5.4 across c and 4.1 along c). The plasmon is given for light polarised across c, where the crystal conducts best. That polarisation's ε₁ first rises through zero at 2.17 eV, but with an ε₂ of 14 that is too damped to count as a plasmon. The lowest zero that is sharp, or has little loss, is the plasmon at 12.04 eV.", "Up to 8 eV, the mean ε₂ of the transitions between bands has a local peak of 17 at 4.0 eV. For light polarised across c, the ε₂ of the transitions between bands is already over 1 at 0.3 eV, the lowest energy that is looked at, so no onset is given. A clear window, in which it stays under 1 just above the plasmon, is looked for only where the plasmon lies under 5 eV.", "At 633 nm, by axis, ε is −2.2 + 16i across c and 3.3 + 22i along c.", "The absorption of a small sphere of it in water has no strong, clear peak between 0.5 and 5 eV, but rises to 42 μm² per μm³ by 5 eV. The sphere's plasmon needs ε₁ near −3.5 and a small ε₂.", "From 1.51 eV to 2.17 eV, ε₁ is negative for one polarisation and positive for another, and that is the widest of several such stretches. But to count as hyperbolic it has to be larger in size than ε₂ in both, and no such range is 0.05 eV wide. Within that stretch it comes nearest at 1.85 eV, where ε is −3.7 + 17i across c and 3.4 + 22i along c."]}, "run_times": {"this_property": ["r²SCAN single point with independent-particle optics (6 atoms, 968 k-points, 484-point k-mesh for the optics, 108 bands, k·p interpolation between the k-points, spin-polarised): 1.9 min on 4 vCPUs (AMD EPYC)."]}}